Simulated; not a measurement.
{"formula": "SbBr11", "space_group": "P-1", "property": "Mössbauer parameters", "of": {"nucleus": "121Sb"}, "method": {"name": "r²SCAN+rVV10", "program": "dft", "known_error": "In our tests its isomer shifts missed 16 measured ones by 0.5 mm/s on average, and its quadrupole couplings missed 83 measured ones of various elements, three of them Sb's, by 10% in the median."}, "notes": ["The parameters are for atoms at rest. Velocities are for the γ ray of 37.13 keV. The coupling is eQVzz, for the ground level's tabulated quadrupole moment Q of −543 mb (Stone, IAEA, INDC(NDS)-0833, 2021).", "The isomer shift is against InSb, from the density at the nucleus by a straight line that is fitted to the measured shifts of 16 sites. In our tests that line put InSb itself at +0.47 mm/s, and not at zero. How well it ranks similar crystals hasn't been tested.", "Spin–orbit coupling is left out, which can move the gradients at and beside Sb. In our tests it moved some heavy elements' by next to nothing, and Bi's in Bi₂Se₃ by over half.", "The remaining notes are on the crystal's structure and ground state.", "The gap of a halide in r²SCAN+rVV10 is typically 25 to 35% too narrow, by our tests."], "caution": "The crystal's structure or ground state is in some doubt; see the notes after the results.", "values": {"sites": {"Sb": {"isomer_shift_mm_per_s": 2.39, "quadrupole_coupling_mm_per_s": -4.79, "Vzz_1e21_V_per_m2": 10.9, "asymmetry": 0.19, "Vzz_axis": "towards a neighbouring Br"}}}, "structure": {"cell": {"a": 7.138, "b": 8.05, "c": 7.419, "alpha": 92.18, "beta": 110.31, "gamma": 86.56}, "sites": [["Sb", "1a", 0, 0, 0], ["Br", "1g", 0, 0.5, 0.5], ["Br", "2i", 0.1196, 0.6959, 0.0526], ["Br", "2i", 0.2249, 0.0351, 0.8029], ["Br", "2i", 0.2877, 0.0761, 0.3257], ["Br", "2i", 0.3438, 0.4156, 0.7392], ["Br", "2i", 0.4731, 0.3423, 0.2819]], "relaxed_in": "r²SCAN+rVV10", "starting_structure": "a calculated one from the Alexandria database"}, "ground_state": {"method": "r²SCAN+rVV10", "program": "dft", "energy_above_hull_meV_per_atom": 13, "magnetic_order": "none"}, "notes_on_the_results": {"notes": ["By Löwdin's projections, Sb's valence shell holds 1.42 s and 2.35 p electrons, of which the p orbital along the axis of Vzz holds 0.77 electrons, and the two across it 0.79 each on average. These counts move charge from anions to cations, so they compare only between sites with like neighbours, and to about 0.03 electron. In our tests an imbalance of under 0.2 electron followed the gradient poorly. In a few test crystals an s electron was worth about −19 mm/s of shift, and a p electron +1.", "The remaining notes are on the crystal's structure and ground state.", "The crystal's relaxation moved far from the starting structure."]}, "run_times": {"this_property": ["r²SCAN+rVV10 single point with electric field gradients (12 atoms, 120 k-points): 13 s on 16 vCPUs (Intel Xeon).", "r²SCAN+rVV10 single point (12 atoms, 120 k-points): 18 s on 16 vCPUs (Intel Xeon).", "Together these used 8.3 vCPU-minutes."]}}